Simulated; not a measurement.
{"formula": "Sc4O5", "space_group": "I4/m", "property": "surface energy and work function", "of": {"face": "(1 1 0)", "terminations": ["O, with Sc at 0.91 Å and O at 1.05 Å beneath it as cut", "Sc, with O at 0.14 Å and Sc at 1.04 Å beneath it as cut"]}, "method": {"name": "r²SCAN on a slab", "program": "dft", "known_error": "In our r²SCAN tests, work functions were 0.2 eV too low on average and up to 0.7 (37 faces of 16 crystals), and five elements' mean surface energies within 21% of measurement; compounds' are untested."}, "notes": ["Those differ slightly, which adds to the error of any difference between the runs, and can by itself fail a check.", "The surface stress is rough: in our test on one face of a metal, it went from 0.8 to 1.9 N/m with the mesh and the thickness.", "The cut breaks 18.8 Sc–O (2.15 to 2.16 Å) bonds per nm², for the two new faces together.", "The slab's two sides differ, so its energy and stress are their means, and any pair of numbers is in the order of the terminations.", "The slab is bare and stoichiometric. A learned potential (PET-OMat) chose its cut and starting positions, from which r²SCAN relaxed it, with its middle held. A reconstruction may have been missed, and no other thickness was tried."], "values": {"mean_surface_energy_J_per_m2": 1.43, "work_function_eV": [2.96, 2.98], "mean_tensile_surface_stress_averaged_over_directions_N_per_m": 1.2, "outer_atoms_move_out_from_slab_middle_A": [{"O": -0.21}, {"Sc": 0.04}]}, "structure": {"cell": {"a": 6.948, "c": 4.333}, "sites": [["Sc", "8h", 0.1057, 0.2914, 0], ["O", "2a", 0, 0, 0], ["O", "8h", 0.1848, 0.6022, 0]], "relaxed_in": "r²SCAN", "starting_structure": "a calculated one from the Alexandria database", "slab": {"atoms": 27, "thickness_A": 14.7, "surface_cell": {"a": 4.33, "b": 5.37, "gamma": 66.2}}}, "ground_state": {"method": "r²SCAN", "program": "dft", "energy_above_hull_meV_per_atom": 89, "magnetic_order": "none"}, "notes_on_the_results": {"notes": ["Another cut of this face gives 1.44 J/m²."]}, "run_times": {"this_property": ["The learned potential PET-OMat, first guess at the structure, which DFT may not use (9 atoms): 14 s on 4 vCPUs (AMD EPYC).", "The learned potential PET-OMat, screening and relaxations of candidate slabs, 3 runs (at most 112 atoms): from 32 s (1 face) to 3.2 min (14 faces) on 16 vCPUs, summing to 4.3 min.", "r²SCAN relaxation in a fixed cell (45 atoms, 36 k-points, cell with vacuum, 6 steps): 2.4 min on 4 vCPUs (Intel Xeon Platinum 8175M).", "r²SCAN relaxation in a fixed cell, 3 runs (cell with vacuum): from 40 s (27 atoms, 49 k-points, 6 steps) to 69 s (54 atoms, 36 k-points, 7 steps) on 16 vCPUs (AMD EPYC), summing to 2.7 min.", "r²SCAN single point (45 atoms, 64 k-points, cell with vacuum): 2.9 min on 4 vCPUs (Intel Xeon 6975P-C).", "r²SCAN single point (9 atoms, 1,920 k-points): 4.8 min on 4 vCPUs (AMD EPYC 7R43).", "r²SCAN single point, 5 runs: from 32 s (9 atoms, 2,366 k-points) to 1.7 min (54 atoms, 78 k-points, cell with vacuum) on 16 vCPUs, summing to 5.1 min.", "r²SCAN single point (9 atoms, 2,178 k-points): 55 s on 4 vCPUs (AMD EPYC 9R45).", "Together these used 4.0 vCPU-hours.", "These runs were for 4 cuts of its faces together."]}}